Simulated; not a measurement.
{"formula": "Co2AuZn3", "space_group": "Cmmm", "property": "Mössbauer parameters", "of": {"nucleus": "197Au"}, "method": {"name": "r²SCAN", "program": "dft", "known_error": "Those of linear gold(I) were 11 to 38% too small, and those of square-planar gold(III) up to 1.9 mm/s off, most of all where the measured one is near zero. These runs use the DFT code's usual PAW data, as the ground state did."}, "notes": ["The hyperfine field rests on the calculated magnetic order, leaves out its orbital and dipolar parts, which can be as large, and isn't given as a value. It has hardly been tested at this nucleus, and may be several times off.", "Spin–orbit coupling is left out, which can move the gradients at and beside Au. In our tests it moved some heavy elements' by next to nothing, and Bi's in Bi₂Se₃ by over half.", "The gradients are those of the magnetic state, whose order, uneven filling of the orbitals or slight distortion can give a site a gradient or an asymmetry that the structure's symmetry forbids.", "The line was fitted to shifts from −1.47 to +2.45 mm/s, so one outside that range may be further off.", "The remaining notes are on the crystal's structure and ground state.", "r²SCAN puts the magnetic metals Cr, Fe and Co too low in energy beside many of their compounds, so one that has been made can seem unstable, most of all where that element is among its competing phases.", "r²SCAN can give a metal moments that are too large, or that the real one lacks, and can choose the wrong order."], "caution": "The crystal's structure or ground state is in some doubt; see the notes after the results.", "values": {"sites": {"Au": {"isomer_shift_mm_per_s": null, "quadrupole_splitting_mm_per_s": 2.06, "Vzz_1e21_V_per_m2": 19.3, "asymmetry": 0.2, "Vzz_axis": "along c", "contact_hyperfine_field_T": null}}}, "structure": {"cell": {"a": 3.839, "b": 11.66, "c": 3.586}, "sites": [["Co", "4i", 0, 0.3311, 0], ["Au", "2a", 0, 0, 0], ["Zn", "2c", 0.5, 0, 0.5], ["Zn", "4j", 0, 0.1753, 0.5]], "relaxed_in": "r²SCAN", "starting_structure": "a guess, made by putting other elements into a known structure and scaling its cell"}, "ground_state": {"method": "r²SCAN", "program": "dft", "energy_above_hull_meV_per_atom": 77, "magnetic_order": "ferromagnetic"}, "notes_on_the_results": {"notes": ["The parameters are for atoms at rest. Velocities are for the γ ray of 77.3 keV. The splitting has the sign of eQVzz, for the ground level's tabulated quadrupole moment Q of +547 mb (Stone, IAEA, INDC(NDS)-0833, 2021).", "At Au the isomer shift comes out as +2.99 mm/s.", "At Au the calculation gives a contact hyperfine field of −16.2 T, counted as positive along the crystal's net spin moment.", "By Löwdin's projections in the DFT code, Au's d orbitals hold 9.75 electrons, and dxy + dx²−y² − (dxz + dyz)/2 − dz² is −0.01, with z along the axis of Vzz. These counts move charge from anions to cations, so they compare only between sites with like neighbours, and to about 0.03 electron. A positive imbalance makes Vzz more positive, but uneven p orbitals, which aren't counted, often outweigh it.", "The isomer shift is against a source in Pt, from the density at the nucleus by a straight line that is fitted to the measured shifts of 12 sites. It misses those by nearly a fifth of their range, so the shift isn't given as a value.", "The remaining notes are on the crystal's structure and ground state.", "The crystal's relaxation moved far from the starting structure."]}, "run_times": {"this_property": ["r²SCAN single point with electric field gradients (6 atoms, 4,800 k-points, spin-polarised): 54 s on 16 vCPUs (Intel Xeon).", "r²SCAN single point with electric field gradients on a coarser k-mesh as a check (6 atoms, 2,304 k-points, spin-polarised): 93 s on 4 vCPUs (Intel Xeon).", "r²SCAN single point (6 atoms, 1,080 k-points, spin-polarised): 96 s on 4 vCPUs (AMD EPYC).", "Together these used 27 vCPU-minutes."]}}